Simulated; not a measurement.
{"formula": "Y8P3OSe4", "space_group": "R-3m", "property": "orbital make-up of the electronic states", "method": {"name": "r²SCAN, with Löwdin's projections of the states", "program": "our DFT code", "known_error": "In our tests on 61 crystals, our DFT code and VASP agreed within 0.05 eV on a centre and 1 point on a share nine times in ten, but another choice of orbitals often changes a share by 10 to 60% of itself, and typically moves a centre by 0.1 eV, or by 0.3 for an early metal's d and 0.7 for a metal's p."}, "notes": ["Our DFT code projects the states on free atoms' orbitals, made orthogonal by Löwdin's method, and our own script averages over energy, so counts and shares are approximate.", "A shell's centre is the mean energy of the middle 80% of its filled states, over all its element's atoms, and its marks are the means around their 10% and 90% points. Its count includes its share of the bonds, so a formally empty shell has one too.", "What a shell has below the lowest energy that is counted, as in the 2s bands of N, O and F, is left out, so its count can be short.", "Energies are from the Fermi level, and states are counted down to −12 eV. A shell may have gaps between its marks, so its centre is a mean and needn't be a level. Weight in a distant band can pull a mark far out, and the centre too.", "Densities of states are of both spins, and are converged to about 5%, except beside narrow peaks and in dips. Those at the Fermi level are averaged over about 0.1 eV, so beside a steep edge they take in its tail.", "The rest of the states lies in shells that aren't named, such as most elements' outer s, or in no orbital, as between the atoms. Most metals' empty p shells aren't projected on, so their neighbours' counts and shares take in part of that weight.", "The d shell of Y is wide enough to take in part of the neighbours' states, so its weight in the filled states and at the Fermi level can be too high.", "These states are calculated without spin–orbit coupling, which would split Se 4p."], "values": {"filled_shells": {"Y 4d": {"electrons_per_atom": 1.9, "centre_eV": -3.45, "lower_mark_eV": -7.3, "upper_mark_eV": -0.4}, "P 3p": {"electrons_per_atom": 3.9, "centre_eV": -3.56, "lower_mark_eV": -4.9, "upper_mark_eV": -2.8}, "O 2p": {"electrons_per_atom": 5.0, "centre_eV": -5.47, "lower_mark_eV": -6.0, "upper_mark_eV": -4.8}, "Se 4p": {"electrons_per_atom": 4.7, "centre_eV": -4.69, "lower_mark_eV": -5.9, "upper_mark_eV": -3.3}}, "states_at_the_fermi_level_per_eV_per_atom": 0.31, "mean_states_per_eV_per_atom_in_ranges_from_the_fermi_level": {"−1.5 to 0 eV": 0.21, "−0.3 to 0 eV": 0.31, "0 to 0.3 eV": 0.36, "0 to 1.5 eV": 0.48}, "shares_at_the_fermi_level_percent": {"Y 4d": 84, "Se 4p": 5, "P 3p": 3, "O 2p": 1, "the rest": 6}, "states_at_the_fermi_level_per_eV_per_atom_of_its_element": {"Y 4d": 0.51, "P 3p": 0.057, "O 2p": 0.054, "Se 4p": 0.066}}, "structure": {"cell": {"a": 7.878, "c": 19.931}, "sites": [["Y", "6c", 0, 0, 0.2424], ["Y", "18h", 0.161, 0.839, 0.5728], ["P", "9d", 0.5, 0, 0.5], ["O", "3b", 0, 0, 0.5], ["Se", "3a", 0, 0, 0], ["Se", "9e", 0.5, 0, 0]], "relaxed_in": "r²SCAN", "starting_structure": "a calculated one from the Alexandria database"}, "ground_state": {"method": "r²SCAN", "program": "our DFT code", "energy_above_hull_meV_per_atom": 101, "magnetic_order": "none"}, "notes_on_the_results": {"notes": ["Within 1.5 eV of the Fermi level the density of states, per eV and atom and averaged over about 0.1 eV, is highest (0.78) at the upper end of that range. Within 1.5 eV of the Fermi level it is lowest (0.042) at the lower end of that range."]}, "run_times": {"this_property": ["Our DFT code, r²SCAN single point with density of states (16 atoms, 6×6×6 k-mesh, 10×10×10 k-mesh for the density of states): 43 s on 16 vCPUs (Intel Xeon)."]}}